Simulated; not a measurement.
{"title": "The residual resistivity of Al3Sc (L12) with Sb on sites of Al, 2.9 for each 100 of all its sites, which is 4% of its Al sites", "composition, at.%": {"Sc": 25.0, "Al": 72.1, "Sb": 2.9}, "the perfect crystal": "Al3Sc (L12), Pm-3m (221)", "series": ["The residual resistivity of Al3Sc (L12) with Sb on sites of Al", "The residual resistivity of Al3Sc (L12) with defects, about 3 for each 100 of all the crystal's sites", "The residual resistivity of aluminides with Sb on sites of Al, about 3 for each 100 of all the crystal's sites"], "method": "The Kubo–Greenwood formula, summed by our own script on the levels and velocities of plane-wave PAW DFT in VASP 6.6.1, in r²SCAN, PBEsol and LDA, all on structures that PBEsol relaxed at 400 eV on 2×2×2 k-points. Each method has one self-consistent run on each cell, on 8 other inequivalent k-points, at 400 eV, with a Gaussian smearing of 0.1 eV and the PBE PAW datasets Al, Sc_sv and Sb. The runs have no spin, and no moments were tried. A periodic cell conducts perfectly by itself, so each one's conductivity, as a mean over directions, was summed with an added scattering rate η of 0.1 to 0.5 eV (a Lorentzian's half width), and fitted to 1/(ρ + aη) + cη. The result is the cells' mean ρ, and the extrapolation is our own. The atoms are at rest, so it leaves out phonons, as well as grain boundaries, surfaces, spin–orbit coupling and localisation beyond the cell.", "structures found by": "Three supercells of different shapes each had 52 Sc and 156 Al sites. In each, 6 random Al atoms were replaced by Sb. Each cell was shaken and relaxed on the learned potential PET-MAD, and PBEsol then relaxed its atoms and its cell. The disorder is frozen in, and wasn't annealed. We didn't calculate whether the crystal would hold so much, or would hold it in this form, so a real film may instead have other defects, clusters or a second phase.", "our tests": "We compared about 680 of our results with about 3 defects for each 100 sites, in PBEsol, with the dilute limit by another method and program, which they needn't match exactly. In hosts with ample carriers, about 530 defects with no spin gave a median of 0.99 times that limit, with four fifths between 0.78 and 1.22 times, and all between 0.3 and 2.5. Another 70 weak scatterers, whose limit is under 5 µΩ·cm, gave 0.8 to 2.3 times, and 34 that were run with spin 0.2 to 1.9. In semimetals and other hosts with few carriers, 46 gave 0.1 to 3.3 times. That leaves out the cases that we call unresolved and ten whose guests lay in another place, and no larger amount was compared. The functionals share these errors, so their spread is no bound on them.", "lab check": "This method narrowly passed its lab check on crystals. r²SCAN (or PBEsol, for three with moments) was off by a factor of 1.32 on average, where our limit for passing is 1.35, against the measured residual resistivities of 21 crystals with 2 to 26% of vacancies or solutes. It gave 0.6 to 1.3 times the measured value, but 3.5 times for one nitride whose perfect crystal is unstable. It put in the right order all ten pairs that differ only in amount, and whose measured values differ by over 20%. None had interstitials or exchanged atoms, and none was of NiAl, TiN, Ru, Mo, Rh or Ir.", "doubts": ["Some of these results are doubtful; see the notes after them."], "results": {"r²SCAN": {"the residual resistivity, in µΩ·cm": 8.4, "the same from each cell alone, µΩ·cm": [9.7, 6.3, 9.1], "the same from η of 0.2 to 0.6 eV, µΩ·cm": 10.4, "the same for the perfect crystal, which should give zero, µΩ·cm": 0.2, "states at the Fermi level, per eV and atom": 0.34, "the perfect crystal's states there": 0.29}, "PBEsol": {"the residual resistivity, in µΩ·cm": 9.0, "the same from each cell alone, µΩ·cm": [10.7, 7.2, 9.2], "the same from η of 0.2 to 0.6 eV, µΩ·cm": 11.2, "the same for the perfect crystal, which should give zero, µΩ·cm": 0.3, "states at the Fermi level, per eV and atom": 0.37, "the perfect crystal's states there": 0.31}, "LDA": {"the residual resistivity, in µΩ·cm": 9.1, "the same from each cell alone, µΩ·cm": [10.9, 7.3, 9.1], "the same from η of 0.2 to 0.6 eV, µΩ·cm": 11.4, "the same for the perfect crystal, which should give zero, µΩ·cm": 0.3, "states at the Fermi level, per eV and atom": 0.38, "the perfect crystal's states there": 0.31}}, "the methods' range, as % of their mean": 8, "the resistivity over the number of defects for each 100 of all the sites, µΩ·cm": {"r²SCAN": 2.9, "PBEsol": 3.1, "LDA": 3.2}, "each element's rough share of the states at the Fermi level within the atoms' spheres, in r²SCAN, %": {"Sc": 66, "Al": 31, "Sb": 3}, "the relaxed cells, in PBEsol": {"density, g/cm³": 3.31, "the perfect crystal's density, g/cm³": 3.09, "swelling over the perfect crystal with as many sites, % by volume (unsure by 0.5 points or more)": 1.2, "the largest principal strain of any cell against the perfect crystal, at equal volumes, % (unsure by up to 2 points)": 0.2, "rms move of the atoms from their sites, Å": 0.05, "shortest and typical distance from an atom of the first element to the nearest of the second, Å": {"Sb–Sb": [3.16, 5.24], "Sb–Sc": [2.86, 2.88], "Sb–Al": [2.88, 2.92], "Sc–Sc": [4.05, 4.08], "Sc–Al": [2.81, 2.86], "Al–Al": [2.75, 2.84]}}, "the first cell": {"vectors, Å": [[0.004, 8.192, -12.295], [-0.001, 12.294, 8.2], [16.349, 0.001, -0.004]], "atoms, Å": [["Al", 0.0, 10.23, -10.24], ["Al", 2.05, 8.18, -10.25], ["Al", 2.05, 2.05, 0.0], ["Al", 0.01, 6.12, -2.05], ["Al", 2.06, 4.11, -2.05], ["Al", 2.05, 6.13, -4.11], ["Al", 0.02, 6.09, 2.06], ["Al", 2.05, 4.09, 2.06], ["Al", 2.06, 6.13, 0.01], ["Al", 16.35, 10.22, -6.16], ["Al", 2.05, 8.2, -6.15], ["Al", 2.05, 10.22, -8.22], ["Al", 16.33, 10.23, -2.18], ["Al", 2.06, 8.11, -2.11], ["Al", 2.06, 10.23, -4.1], ["Al", 0.09, 10.23, 2.13], ["Al", 2.07, 8.08, 2.12], ["Al", 0.07, 10.27, 6.21], ["Al", 2.07, 16.48, -6.22], ["Al", 2.07, 10.26, 4.08], ["Al", 16.28, 14.32, -6.22], ["Al", 2.06, 12.18, -6.22], ["Al", 2.07, 14.31, -8.14], ["Al", 2.11, 12.25, -2.06], ["Al", 0.02, 14.39, 2.06], ["Al", 2.07, 12.39, 2.12], ["Al", 2.11, 14.36, 0.05], ["Al", 0.02, 2.07, -2.04], ["Al", 2.06, 12.31, 6.15], ["Al", 2.06, 14.37, 4.11], ["Al", 16.34, 18.46, -2.05], ["Al", 2.11, 16.53, -2.0], ["Al", 2.07, 18.46, -4.09], ["Al", 0.0, 6.15, -6.14], ["Al", 2.06, 4.11, -6.14], ["Al", 2.06, 6.17, -8.18], ["Al", 4.1, 10.24, -10.25], ["Al", 6.14, 8.2, -10.25], ["Al", 6.13, 2.05, 0.0], ["Al", 4.11, 6.13, -2.05], ["Al", 6.13, 4.09, -2.05], ["Al", 6.14, 6.14, -4.1], ["Al", 4.11, 6.12, 2.05], ["Al", 6.14, 4.08, 2.05], ["Al", 6.14, 6.13, 0.0], ["Al", 4.11, 10.22, -6.16], ["Al", 6.14, 8.18, -6.15], ["Al", 6.14, 10.23, -8.2], ["Al", 4.2, 10.22, -2.12], ["Al", 6.14, 8.16, -2.06], ["Al", 6.14, 10.23, -4.14], ["Al", 4.17, 10.25, 2.11], ["Al", 6.14, 8.17, 2.05], ["Al", 6.14, 10.24, 0.0], ["Al", 4.1, 10.26, 6.15], ["Al", 6.15, 16.4, -6.15], ["Al", 6.14, 10.25, 4.13], ["Al", 4.2, 14.33, -6.23], ["Al", 6.15, 12.27, -6.16], ["Al", 6.15, 6.13, 4.07], ["Al", 4.16, 14.36, -2.0], ["Al", 6.15, 12.31, -2.05], ["Al", 6.15, 14.35, -4.1], ["Al", 4.12, 14.36, 2.06], ["Al", 6.14, 12.32, 2.06], ["Al", 6.15, 14.36, 0.01], ["Al", 4.1, 2.06, -2.05], ["Al", 6.14, 12.31, 6.15], ["Al", 6.14, 14.35, 4.11], ["Al", 4.12, 18.47, -2.04], ["Al", 6.15, 16.41, -2.04], ["Al", 6.15, 18.45, -4.1], ["Al", 4.1, 6.15, -6.15], ["Al", 6.14, 4.11, -6.15], ["Al", 6.14, 6.15, -8.2], ["Al", 8.18, 10.24, -10.25], ["Al", 10.21, 8.2, -10.25], ["Al", 10.21, 2.05, 0.0], ["Al", 8.16, 6.13, -2.05], ["Al", 10.21, 4.1, -2.05], ["Al", 10.21, 6.13, -4.12], ["Al", 8.17, 6.12, 2.05], ["Al", 10.21, 4.08, 2.05], ["Al", 10.21, 6.13, 0.0], ["Al", 8.18, 10.23, -6.15], ["Al", 10.21, 8.19, -6.15], ["Al", 10.21, 10.23, -8.2], ["Al", 8.09, 10.24, -2.12], ["Al", 10.21, 8.1, -2.11], ["Al", 10.2, 10.23, -4.09], ["Al", 8.1, 10.25, 2.11], ["Al", 10.2, 8.1, 2.11], ["Al", 8.18, 10.26, 6.16], ["Al", 10.2, 16.39, -6.15], ["Al", 10.19, 10.25, 4.1], ["Al", 8.17, 14.34, -6.15], ["Al", 10.21, 12.28, -6.15], ["Al", 10.21, 14.31, -8.18], ["Al", 8.16, 14.36, -2.05], ["Al", 10.21, 12.38, -2.11], ["Al", 10.21, 14.36, -4.12], ["Al", 8.16, 14.36, 2.05], ["Al", 10.19, 12.39, 2.11], ["Al", 10.2, 14.36, 0.0], ["Al", 8.17, 2.06, -2.05], ["Al", 10.2, 12.31, 6.15], ["Al", 10.2, 14.37, 4.12], ["Al", 8.17, 18.45, -2.05], ["Al", 10.21, 16.4, -2.05], ["Al", 10.2, 18.45, -4.08], ["Al", 8.17, 6.15, -6.15], ["Al", 10.21, 4.1, -6.15], ["Al", 10.21, 6.15, -8.2], ["Al", 12.26, 10.24, -10.25], ["Al", 14.3, 8.19, -10.25], ["Al", 14.3, 2.06, 0.02], ["Al", 12.25, 6.12, -2.05], ["Al", 14.31, 4.09, -2.05], ["Al", 14.3, 6.13, -4.11], ["Al", 12.23, 6.1, 2.06], ["Al", 14.3, 4.09, 2.05], ["Al", 14.3, 6.1, -0.01], ["Al", 12.25, 10.23, -6.15], ["Al", 14.3, 8.19, -6.15], ["Al", 14.3, 10.23, -8.2], ["Al", 12.25, 10.22, -2.18], ["Al", 14.3, 8.11, -2.11], ["Al", 14.3, 10.22, -4.13], ["Al", 12.16, 10.24, 2.12], ["Al", 14.3, 8.0, 2.06], ["Al", 12.17, 10.26, 6.21], ["Al", 14.29, 16.34, -6.1], ["Al", 12.23, 14.33, -6.16], ["Al", 14.29, 12.26, -6.16], ["Al", 14.29, 14.3, -8.19], ["Al", 12.27, 14.37, -2.05], ["Al", 14.22, 12.28, -2.11], ["Al", 14.23, 14.34, -4.17], ["Al", 12.22, 14.39, 2.07], ["Al", 14.3, 12.47, 2.07], ["Al", 14.22, 14.39, 0.06], ["Al", 12.24, 2.06, -2.04], ["Al", 14.3, 12.38, 6.21], ["Al", 14.3, 14.37, 4.11], ["Al", 12.24, 18.47, -2.05], ["Al", 14.23, 16.5, -2.05], ["Al", 14.3, 18.46, -4.14], ["Al", 12.25, 6.15, -6.15], ["Al", 14.3, 4.11, -6.14], ["Al", 14.3, 6.16, -8.19], ["Sc", 0.01, 0.01, 0.0], ["Sc", 0.01, 4.1, -4.1], ["Sc", 0.01, 4.09, 0.01], ["Sc", 16.35, 8.19, -8.2], ["Sc", 0.01, 8.18, -4.1], ["Sc", 16.34, 8.17, 0.01], ["Sc", 16.35, 8.18, 4.11], ["Sc", 16.35, 12.27, -8.19], ["Sc", 0.02, 12.32, -4.1], ["Sc", 16.35, 12.3, 0.01], ["Sc", 0.0, 12.32, 4.1], ["Sc", 0.02, 16.38, -4.09], ["Sc", 0.0, 16.41, 0.01], ["Sc", 4.1, 0.01, 0.0], ["Sc", 4.1, 4.11, -4.1], ["Sc", 4.09, 4.09, 0.0], ["Sc", 4.1, 8.2, -8.2], ["Sc", 4.1, 8.18, -4.11], ["Sc", 4.09, 8.18, 0.0], ["Sc", 4.11, 8.19, 4.1], ["Sc", 4.11, 12.27, -8.2], ["Sc", 4.11, 12.29, -4.11], ["Sc", 4.09, 12.29, 0.0], ["Sc", 4.1, 12.31, 4.11], ["Sc", 4.11, 16.41, -4.1], ["Sc", 4.1, 16.4, 0.0], ["Sc", 8.17, 0.01, 0.0], ["Sc", 8.17, 4.1, -4.1], ["Sc", 8.17, 4.09, 0.0], ["Sc", 8.18, 8.19, -8.2], ["Sc", 8.17, 8.18, -4.11], ["Sc", 8.18, 8.19, 0.0], ["Sc", 8.17, 8.19, 4.1], ["Sc", 8.18, 12.27, -8.2], ["Sc", 8.17, 12.3, -4.11], ["Sc", 8.18, 12.29, 0.0], ["Sc", 8.17, 12.31, 4.11], ["Sc", 8.17, 16.4, -4.1], ["Sc", 8.18, 16.4, 0.0], ["Sc", 12.25, 0.02, -0.01], ["Sc", 12.25, 4.1, -4.1], ["Sc", 12.25, 4.09, 0.0], ["Sc", 12.26, 8.2, -8.2], ["Sc", 12.25, 8.17, -4.11], ["Sc", 12.26, 8.17, 0.01], ["Sc", 12.25, 8.19, 4.1], ["Sc", 12.25, 12.27, -8.19], ["Sc", 12.24, 12.29, -4.11], ["Sc", 12.25, 12.31, 0.01], ["Sc", 12.25, 12.31, 4.11], ["Sc", 12.25, 16.41, -4.11], ["Sc", 12.24, 16.41, 0.0], ["Sb", 2.06, 10.22, 0.01], ["Sb", 16.25, 14.37, -1.99], ["Sb", 2.13, 14.35, -4.22], ["Sb", 10.21, 10.24, -0.02], ["Sb", 14.3, 10.23, 0.04], ["Sb", 14.3, 10.25, 4.11]]}, "notes_on_the_results": {"doubts": ["In r²SCAN, PBEsol and LDA a higher range of η moves the value by over 20%."]}, "run_times": ["relaxations with the learned potential PET-MAD, and not DFT, 4 runs (208 atoms): 30 to 47 s each on 4 vCPUs (AMD EPYC).", "PBEsol relaxation, in VASP, 4 runs (208 atoms): 578 to 1,699 s each on 32 vCPUs (AMD EPYC, Intel Xeon).", "r²SCAN single point with optical matrix elements, in VASP, 6 runs (208 atoms): 1,644 to 3,045 s each on 32 vCPUs (AMD EPYC).", "PBEsol single point with optical matrix elements, in VASP, 6 runs (208 atoms): 1,026 to 2,054 s each on 32 vCPUs (AMD EPYC, Intel Xeon).", "LDA single point with optical matrix elements, in VASP, 6 runs (208 atoms): 1,041 to 1,498 s each on 32 vCPUs (AMD EPYC, Intel Xeon)."]}